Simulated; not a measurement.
{"formula": "LiSr3TaO6", "space_group": "R-3c", "property": "band gap", "method": {"name": "HSE06, without phonons or spin–orbit coupling, but for the values that name the coupling", "program": "dft"}, "notes": ["The change that spin–orbit coupling makes to the gap is from HSE06 made self-consistent with it.", "Coordinates of k are in the reciprocal axes of the conventional cell."], "values": {"band_gap_eV": 5.4, "gap_type": "direct", "valence_top_at": "zone-boundary point k = (0.5, 0.5, 0)", "conduction_bottom_at": "zone-boundary point k = (0.5, 0.5, 0)", "least_direct_gap_eV": 5.4, "band_gap_with_spin_orbit_eV": 5.39, "least_direct_gap_with_spin_orbit_eV": 5.39}, "structure": {"cell": {"a": 9.81, "c": 11.176}, "sites": [["Li", "6a", 0, 0, 0.25], ["Sr", "18e", 0.3521, 0, 0.25], ["Ta", "6b", 0, 0, 0], ["O", "36f", 0.0246, 0.1761, 0.3957]], "relaxed_in": "r²SCAN", "starting_structure": "a calculated one from the Materials Project"}, "ground_state": {"method": "r²SCAN", "program": "dft", "energy_above_hull_meV_per_atom": 0, "band_gap_eV": 4.35, "band_gap_with_spin_orbit_eV": 4.34, "magnetic_order": "none"}, "notes_on_the_results": {"on_the_method": {"known_error": "In our tests on 35 oxides of early transition metals to which it gave over 4 eV, HSE06's gap was always wider than the measured one, mostly an edge of absorption, by 1.0 eV on average."}}, "run_times": {"this_property": ["HSE06 single point with band energies, 2 runs (22 atoms, 3×3×3 k-mesh): 20 s (bands at 1 k-point) and 26 s (bands at 3 k-points) on 16 vCPUs (AMD EPYC).", "HSE06+SOC single point with band energies (22 atoms, 3×3×3 k-mesh, bands at 1 k-point): 92 s on 32 vCPUs (AMD EPYC).", "Together these used 61 vCPU-minutes."]}}